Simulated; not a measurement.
{"formula": "Hf3Zr3CuSb2", "space_group": "P-62m", "property": "Bader charges", "method": {"name": "r²SCAN, with Bader's analysis of the density", "program": "our DFT code", "known_error": "In our tests on over 100 crystals, our DFT code's and VASP's mean charges of an element differed by 0.01 e in the median, and by about 0.3 e at most, in perchlorates, where our DFT code's match a calculation with all the electrons."}, "notes": ["A Bader charge is not an oxidation state: in a salt it's usually smaller, and in an alloy it also counts how the atoms share the space.", "Our own script averages the atoms' charges, and gives any maximum of the density on a bond between two like atoms of a non-metal or metalloid to those atoms.", "Electrons between the atoms, as in an electride, count as an atom's unless the density has a maximum there.", "The values leave out spin–orbit coupling."], "values": {"mean_charges_e": {"Hf": 0.81, "Zr": 1.06, "Cu": -1.89, "Sb": -1.86}, "mean_basin_volumes_Å3": {"Hf": 19.5, "Zr": 17.1, "Cu": 20.6, "Sb": 30.2}}, "structure": {"cell": {"a": 7.693, "c": 3.725}, "sites": [["Hf", "3f", 0.4009, 0, 0], ["Zr", "3g", 0.7568, 0, 0.5], ["Cu", "1a", 0, 0, 0], ["Sb", "2d", "1/3", "2/3", 0.5]], "relaxed_in": "r²SCAN", "starting_structure": "a calculated one from the Open Quantum Materials Database"}, "ground_state": {"method": "r²SCAN", "program": "our DFT code", "energy_above_hull_meV_per_atom": 96, "magnetic_order": "none"}, "notes_on_the_results": {"notes": ["The remaining notes are on the crystal's structure and ground state.", "The crystal lies 96 meV per atom above another structure of this formula, one from OQMD in space group P-62m too but with its atoms arranged differently."]}, "run_times": {"this_property": ["Our DFT code, r²SCAN single point with Bader charges (9 atoms, 637 k-points): 84 s on 4 vCPUs (Intel Xeon)."]}}